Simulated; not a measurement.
{"formula": "Co4PdGa5", "space_group": "P4/mmm", "property": "Bader charges", "method": {"name": "r²SCAN, with Bader's analysis of the density", "program": "our DFT code", "known_error": "In our tests on over 100 crystals, our DFT code's and VASP's mean charges of an element differed by 0.01 e in the median, and by about 0.3 e at most, in perchlorates, where our DFT code's match a calculation with all the electrons."}, "notes": ["Sites are numbered by element in the order of the structure's list, and are given only where an element's atoms differ by 0.05 e or more.", "A Bader charge is not an oxidation state: in a salt it's usually smaller, and in an alloy it also counts how the atoms share the space.", "Our own script averages the atoms' charges, and gives any maximum of the density on a bond between two like atoms of a non-metal or metalloid to those atoms.", "Electrons between the atoms, as in an electride, count as an atom's unless the density has a maximum there.", "The remaining notes are on the crystal's structure and ground state.", "r²SCAN puts the magnetic metals Cr, Fe and Co too low in energy beside many of their compounds, so one that has been made can seem unstable, most of all where that element is among its competing phases.", "r²SCAN can give a metal moments that are too large, or that the real one lacks, and can choose the wrong order."], "values": {"mean_charges_e": {"Co": -0.31, "Pd": -0.55, "Ga": 0.36}, "charges_of_unlike_sites_e": {"Ga1": 0.32, "Ga2": 0.43, "Ga3": 0.32}, "mean_basin_volumes_Å3": {"Co": 12.0, "Pd": 16.3, "Ga": 11.6}}, "structure": {"cell": {"a": 2.907, "c": 14.487}, "sites": [["Co", "2g", 0, 0, 0.2102], ["Co", "2g", 0, 0, 0.4041], ["Pd", "1a", 0, 0, 0], ["Ga", "1d", 0.5, 0.5, 0.5], ["Ga", "2h", 0.5, 0.5, 0.1162], ["Ga", "2h", 0.5, 0.5, 0.3074]], "relaxed_in": "r²SCAN", "starting_structure": "a calculated one from the Alexandria database"}, "ground_state": {"method": "r²SCAN", "program": "our DFT code", "energy_above_hull_meV_per_atom": 28, "magnetic_order": "antiferromagnetic"}, "run_times": {"this_property": ["Our DFT code, r²SCAN single point with Bader charges (20 atoms, 392 k-points, spin-polarised): 60 s on 16 vCPUs (Intel Xeon)."]}}